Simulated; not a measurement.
{"formula": "Ta6Cr7", "space_group": "R-3m", "property": "optical response and colour of a metal", "method": {"name": "r²SCAN", "program": "dft", "known_error": "In our tests on 21 metals, its reflectance near 633 nm missed the measured one by 4 percentage points in the median, but by 19 to 28 in copper, TiN and AuAl₂, and in an earlier test by 38 in VN."}, "notes": ["The spectrum is that of independent particles, without local fields or spin–orbit coupling. The free electrons' damping isn't calculated, but taken as 0.1 eV. The transitions between bands are smeared by 0.1 eV, and their lifetimes, which would smooth peaks and dips, are left out.", "A reflectance is a flat surface's at normal incidence, and the colour is that of its mirror reflection in daylight. They and ε are means over polarisations. The film is free-standing and has that mean ε, and the sunlight is AM1.5G. The sphere is far smaller than the wavelength, and a value for a range is a mean over photon energy.", "The lowest plasmon is taken as the first energy at which ε₁ rises through zero with an ε₂ under 2, or under 5 if that zero is sharp. The strongest peak of energy loss can lie far higher. Over 8 eV ε₁ often grazes zero, so the plasmon can be many eV wide, and another zero could have counted. Its energy hasn't been tested against measurement.", "The remaining notes are on the crystal's structure and ground state.", "r²SCAN puts the magnetic metals Cr, Fe and Co too low in energy beside many of their compounds, so one that has been made can seem unstable, most of all where that element is among its competing phases."], "values": {"unscreened_plasma_energy_of_free_electrons_eV": 2.97, "least_unscreened_plasma_energy_over_polarisations_eV": 2.42, "polarisation_of_plasmon_and_onset": "across c", "lowest_plasmon_eV": 9.84, "interband_onset_eV": null, "reflectance_percent": {"450 nm": 63, "550 nm": 63, "633 nm": 62, "650 nm": 62}, "permittivity_at_633_nm": {"ε1": 8.5, "ε2": 41}, "interband_ε2": {"0.5 eV": 54, "0.75 eV": 54, "1 eV": 45, "1.25 eV": 38, "1.5 eV": 38, "2 eV": 41, "3 eV": 21, "5 eV": 9.9}, "colour_CIELAB": {"L*": 83, "a*": 0, "b*": 0, "C*": 0}, "sunlight_absorbed_by_an_opaque_piece_percent": 38, "daylight_through_a_10_nm_film_percent": 10, "width_of_hyperbolic_range_eV": 0.0, "absorption_of_a_small_sphere_in_water_um2_per_um3": {"400 to 700 nm": 8.6, "700 to 1350 nm": 3.1}, "mean_interband_ε2_from_800_to_2500_nm": 45}, "structure": {"cell": {"a": 4.879, "c": 27.536}, "sites": [["Ta", "6c", 0, 0, 0.1672], ["Ta", "6c", 0, 0, 0.3501], ["Ta", "6c", 0, 0, 0.4521], ["Cr", "3a", 0, 0, 0], ["Cr", "18h", 0.1649, 0.8351, 0.7401]], "relaxed_in": "r²SCAN", "starting_structure": "a calculated one from the Open Quantum Materials Database"}, "ground_state": {"method": "r²SCAN", "program": "dft", "energy_above_hull_meV_per_atom": 63, "magnetic_order": "none"}, "notes_on_the_results": {"notes": ["The free electrons' plasma energy is 2.97 eV (3.2 across c and 2.4 along c). The plasmon is given for light polarised across c, where the crystal conducts best. That polarisation's ε₁ first rises through zero at 0.57 eV, but with an ε₂ of 53 that is too damped to count as a plasmon. The lowest zero that is sharp, or has little loss, is the plasmon at 9.84 eV.", "For light polarised across c, the ε₂ of the transitions between bands is already over 1 at 0.3 eV, the lowest energy that is looked at, so no onset is given. A clear window, in which it stays under 1 just above the plasmon, is looked for only where the plasmon lies under 5 eV.", "The absorption of a small sphere of it in water has no strong, clear peak between 0.5 and 5 eV, but rises to 51 μm² per μm³ by 5 eV. The sphere's plasmon needs ε₁ near −3.5 and a small ε₂.", "From 3.33 eV to 3.44 eV, ε₁ is negative for one polarisation and positive for another, and that is the widest of several such stretches. But to count as hyperbolic it has to be larger in size than ε₂ in both, and no such range is 0.05 eV wide. Within that stretch it comes nearest at 3.40 eV, where ε is −3.0 + 19i across c and 0.13 + 20i along c."]}, "run_times": {"this_property": ["r²SCAN single point with independent-particle optics (13 atoms, 392 k-points, 214 bands, k·p interpolation between the k-points): 3.0 min on 4 vCPUs (AMD EPYC)."]}}